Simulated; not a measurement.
{"material": "A free film of wurtzite (P6₃mc) AlN with (10-10) faces, 6 layers of cations thick, in a 3×2 cell, at its crystal's own lattice, bare, doped with 1 × (1 Sc for Al) in the cell", "series": ["A free film of wurtzite (P6₃mc) AlN with (10-10) faces, 6 layers of cations thick, in a 3×2 cell, at its crystal's own lattice, bare, doped with 1 × (a dopant's neutral group) in the cell. What changes is the dopant."], "method": "Plane-wave PAW DFT in VASP 6.6.1, with static nuclei and a 600 eV cutoff, on a neutral periodic film of Al71ScN72 with 14 Å of vacuum and a dipole correction. It was cut from the crystal's r²SCAN+rVV10 structure (indexed on a cell of 3.102, 3.102 and 4.970 Å at 90.0°, 90.0° and 120.0°), with a face of 9.305 × 9.939 Å at 90.0°. Energies are on a 2×1 k-mesh that is shifted off Γ. Levels are on a 2×2 one with Γ, which can miss a band's edge, and so are HSE06's energies, as differences from r²SCAN+rVV10's. One-shot HSE06 is HSE06's energy and levels on r²SCAN+rVV10's orbitals, without self-consistency. There is no vibrational energy, substrate or electrode. The cell has 72 cation sites, 12 in each layer, so the dopants aren't dilute. At each depth the learned potential PET-MAD, with an electrostatic term of ours, searched their sites and surroundings, from the undoped film's r²SCAN+rVV10 structure. The dopants stay in the named layers of cations, or for an anion beside them, and anything that only balances their charge may lie about a layer further. The middle is only 2 layers under a face's, so it isn't the bulk. It is both central layers, which dopants may share, so the sign of the vacuum's step there can depend on which the search took. r²SCAN+rVV10 relaxed the lowest few, with every atom free and steps from PET-MAD, and the other functionals' values are single points on the lowest that keeps the phase, or failing that the lowest. For the solution energy the undoped film takes up 1 cation of rock-salt ScN and gives off 1 cation of wurtzite AlN. By our own mark, a doped film keeps its phase if the bonds of the half of its cations that lie furthest from the dopants are, as vectors, within 0.16 Å of the undoped film's on average.", "known_errors": ["r²SCAN+rVV10's segregation energies, against 4 estimated from annealed surfaces (Y in ZrO2 and Al2O3, Ca in MgO and Mg in Al2O3): 143% off on average (our mark is 50%), and 3 are too large in size; 4 of 4 have the right sign. This missed our marks. Their trends across dopants, and the solution energies, are unchecked.", "The crystals' ionisation energies in HSE06, one-shot or self-consistent, against 9 from photoemission on oxides and GaN: 7% off on average (our mark is 10%), and 3 are too large in size; the changes between them are 71% off (mark 50%), and 24 of 27 go the right way. This missed our marks.", "A search with twice the effort, from another seed, found a lower form, by over 0.05 eV a cell, in 3 of 35 of the dopants' depths that keep their phase. The largest gain was 1.05 eV a cell, or 70% of their mean solution energy.", "In PBEsol, Quantum ESPRESSO's energies for each area differ from VASP's by 1.1% on average, in 82 of our bare films.", "On average over the 39 of our bare AlN films that had both, one-shot HSE06 differs from self-consistent HSE06 by 0.2% in the energy for each area, +0.12 eV (+1.9%) in the ionisation energy and +0.01 eV (+0.3%) in the gap.", "A dopant's own empty level may be further off. One-shot gaps are wider than self-consistent ones by 10% in TiO2, 32% in CeO2, and within 5% of them in our other compounds that had both.", "A doped film often has several nearly tied forms, and which is lowest can change the vacuum's step by 1 eV, or as much as its whole size."], "thickness_at_the_crystal's_density_nm": 1.61, "segregation_energy_eV_per_Sc": {"about": "The film's energy with the dopants there, over that with them in its middle.", "in the top layer": {"r²SCAN+rVV10": -1.14, "r²SCAN": -1.144, "PBEsol": -1.07, "LDA": -1.008, "one-shot HSE06": -1.085, "methods_agree_on_the_sign": "yes"}, "in the second layer": {"r²SCAN+rVV10": -0.143, "r²SCAN": -0.143, "PBEsol": -0.117, "LDA": -0.109, "one-shot HSE06": -0.118, "methods_agree_on_the_sign": "yes"}}, "about_the_edges": "Against the vacuum beside each face. The film's own edges are its last filled and first empty levels, wherever in the film they lie.", "the_undoped_film's_own_edges_eV": {"r²SCAN+rVV10": {"top": {"ionisation_energy": 5.85, "electron_affinity": 2.64}, "bottom": {"ionisation_energy": 5.85, "electron_affinity": 2.64}, "gap": 3.21}, "one-shot HSE06": {"top": {"ionisation_energy": 6.46, "electron_affinity": 2.48}, "bottom": {"ionisation_energy": 6.46, "electron_affinity": 2.48}, "gap": 3.97}}, "about_the_sites": "Coordinations are Hoppe's effective ones, with their weighted bond lengths, and charges are Bader's.", "with_the_dopants": {"in the top layer": {"search": "PET-MAD relaxed 178 starts, of which 0 left the phase, and r²SCAN+rVV10 relaxed 1. Of PET-MAD's starts, 4 came from the forms that like dopants or hosts take.", "r²SCAN+rVV10_change_in_the_bonds_far_from_them_A": 0.0, "that_change_in_each_layer_from_the_top_A": [0.07, 0.02, 0.0, 0.0, 0.0, 0.0], "solution_energy_eV_per_Sc": {"r²SCAN+rVV10": 0.148, "r²SCAN": 0.103, "PBEsol": 0.178, "LDA": 0.244, "one-shot HSE06": 0.151, "methods_agree_on_the_sign": "yes"}, "change_from_the_undoped_film_in_the_top's_vacuum_over_the_bottom's_eV": {"r²SCAN+rVV10": -0.57, "r²SCAN": -0.58, "PBEsol": -0.55, "LDA": -0.54}, "the_film's_own_edges_eV": {"r²SCAN+rVV10": {"top": {"ionisation_energy": 5.28, "electron_affinity": 2.26}, "bottom": {"ionisation_energy": 5.85, "electron_affinity": 2.83}, "gap": 3.02}, "one-shot HSE06": {"top": {"ionisation_energy": 5.87, "electron_affinity": 2.08}, "bottom": {"ionisation_energy": 6.45, "electron_affinity": 2.65}, "gap": 3.79}}, "r²SCAN+rVV10_sites": [{"what": "Sc", "depth_under_the_top_layer_A": -0.77, "coordination": 2.9, "bond_A": 2.006, "bader_charge_e": 1.86}]}, "in the second layer": {"search": "PET-MAD relaxed 177 starts, of which 0 left the phase, and r²SCAN+rVV10 relaxed 2. Of PET-MAD's starts, 3 came from the forms that like dopants or hosts take. The others ended +0.17 eV from this one.", "r²SCAN+rVV10_change_in_the_bonds_far_from_them_A": 0.0, "that_change_in_each_layer_from_the_top_A": [0.06, 0.05, 0.02, 0.0, 0.0, 0.0], "solution_energy_eV_per_Sc": {"r²SCAN+rVV10": 1.145, "r²SCAN": 1.104, "PBEsol": 1.132, "LDA": 1.142, "one-shot HSE06": 1.119, "methods_agree_on_the_sign": "yes"}, "change_from_the_undoped_film_in_the_top's_vacuum_over_the_bottom's_eV": {"r²SCAN+rVV10": -0.11, "r²SCAN": -0.11, "PBEsol": -0.11, "LDA": -0.1}, "the_film's_own_edges_eV": {"r²SCAN+rVV10": {"top": {"ionisation_energy": 5.74, "electron_affinity": 2.6}, "bottom": {"ionisation_energy": 5.85, "electron_affinity": 2.71}, "gap": 3.14}, "one-shot HSE06": {"top": {"ionisation_energy": 6.35, "electron_affinity": 2.44}, "bottom": {"ionisation_energy": 6.46, "electron_affinity": 2.55}, "gap": 3.91}}, "r²SCAN+rVV10_sites": [{"what": "Sc", "depth_under_the_top_layer_A": 2.14, "coordination": 3.9, "bond_A": 2.059, "bader_charge_e": 1.87}]}, "in the middle": {"search": "PET-MAD relaxed 176 starts, of which 0 left the phase, and r²SCAN+rVV10 relaxed 1. Of PET-MAD's starts, 2 came from the forms that like dopants or hosts take.", "r²SCAN+rVV10_change_in_the_bonds_far_from_them_A": 0.01, "that_change_in_each_layer_from_the_top_A": [0.02, 0.03, 0.05, 0.02, 0.0, 0.0], "solution_energy_eV_per_Sc": {"r²SCAN+rVV10": 1.288, "r²SCAN": 1.247, "PBEsol": 1.248, "LDA": 1.251, "one-shot HSE06": 1.237, "methods_agree_on_the_sign": "yes"}, "change_from_the_undoped_film_in_the_top's_vacuum_over_the_bottom's_eV": {"r²SCAN+rVV10": -0.04, "r²SCAN": -0.04, "PBEsol": -0.04, "LDA": -0.03}, "the_film's_own_edges_eV": {"r²SCAN+rVV10": {"top": {"ionisation_energy": 5.82, "electron_affinity": 2.62}, "bottom": {"ionisation_energy": 5.85, "electron_affinity": 2.65}, "gap": 3.2}, "one-shot HSE06": {"top": {"ionisation_energy": 6.42, "electron_affinity": 2.46}, "bottom": {"ionisation_energy": 6.46, "electron_affinity": 2.5}, "gap": 3.96}}, "r²SCAN+rVV10_sites": [{"what": "Sc", "depth_under_the_top_layer_A": 4.85, "coordination": 4.0, "bond_A": 2.045, "bader_charge_e": 1.87}]}}, "r²SCAN+rVV10_structure_with_the_dopants_in_the_top_layer": {"cell_A": [[9.305, 0.0, 0.0], [0.0, 9.939, 0.0], [0.0, 0.0, 28.5]], "fractional_positions": {"Sc": "0.3329 0.2396 0.7551", "N": "0.3329 0.4322 0.7455; 0.3329 0.9447 0.7448; 0.9999 0.4384 0.7446; 0.6660 0.4383 0.7446; 0.9993 0.9352 0.7445; 0.6665 0.9352 0.7445; 0.4977 0.6867 0.7150; 0.1682 0.6867 0.7150; 0.8330 0.6860 0.7143; 0.5054 0.1854 0.7140; 0.1604 0.1854 0.7140; 0.8329 0.1856 0.7139; 0.4991 0.4393 0.6519; 0.1667 0.4393 0.6519; 0.8329 0.4380 0.6517; 0.8329 0.9390 0.6515; 0.4994 0.9375 0.6514; 0.1664 0.9375 0.6514; 0.6663 0.6877 0.6202; 0.9995 0.6877 0.6202; 0.3329 0.1878 0.6202; 0.3329 0.6877 0.6200; 0.6650 0.1885 0.6199; 0.0008 0.1885 0.6199; 0.9996 0.4384 0.5575; 0.6661 0.4384 0.5575; 0.3329 0.4381 0.5574; 0.6662 0.9382 0.5574; 0.9996 0.9382 0.5574; 0.3329 0.9382 0.5573; 0.8329 0.6881 0.5260; 0.8329 0.1883 0.5259; 0.1662 0.6881 0.5259; 0.4995 0.6881 0.5259; 0.1664 0.1881 0.5258; 0.4993 0.1881 0.5258; 0.8328 0.4382 0.4632; 0.1662 0.4382 0.4632; 0.4995 0.4382 0.4632; 0.8328 0.9382 0.4631; 0.1662 0.9381 0.4631; 0.4995 0.9381 0.4631; 0.6662 0.6882 0.4317; 0.9995 0.6883 0.4317; 0.3329 0.6882 0.4317; 0.6662 0.1883 0.4317; 0.9995 0.1883 0.4317; 0.3328 0.1882 0.4316; 0.9995 0.4380 0.3690; 0.6661 0.4380 0.3690; 0.3328 0.4380 0.3689; 0.6661 0.9380 0.3689; 0.9995 0.9380 0.3689; 0.3328 0.9380 0.3689; 0.8328 0.6885 0.3376; 0.1661 0.6885 0.3376; 0.4995 0.6885 0.3376; 0.8328 0.1885 0.3376; 0.1661 0.1886 0.3375; 0.4995 0.1885 0.3375; 0.8328 0.4359 0.2745; 0.1661 0.4359 0.2745; 0.4995 0.4359 0.2745; 0.8328 0.9359 0.2745; 0.1661 0.9359 0.2745; 0.4995 0.9359 0.2745; 0.3328 0.6865 0.2449; 0.9995 0.6865 0.2449; 0.6662 0.6865 0.2449; 0.6662 0.1865 0.2449; 0.9995 0.1865 0.2449; 0.3328 0.1865 0.2449", "Al": "0.3330 0.7665 0.7371; 0.9998 0.7594 0.7369; 0.6661 0.7594 0.7369; 0.9972 0.2629 0.7354; 0.6687 0.2628 0.7354; 0.4970 0.4935 0.7175; 0.1689 0.4936 0.7175; 0.8329 0.9948 0.7174; 0.8329 0.4962 0.7172; 0.5027 0.9962 0.7163; 0.1631 0.9962 0.7163; 0.4978 0.2493 0.6512; 0.1681 0.2492 0.6512; 0.4994 0.7479 0.6502; 0.1664 0.7479 0.6501; 0.8329 0.7494 0.6500; 0.8329 0.2480 0.6494; 0.9998 0.4961 0.6208; 0.6660 0.4962 0.6208; 0.3329 0.4964 0.6207; 0.3329 0.9968 0.6206; 0.6660 0.9972 0.6205; 0.9998 0.9972 0.6205; 0.3329 0.2474 0.5572; 0.6662 0.7475 0.5571; 0.9996 0.7476 0.5571; 0.0000 0.2477 0.5570; 0.6657 0.2477 0.5570; 0.3329 0.7476 0.5570; 0.8329 0.4972 0.5262; 0.1662 0.4972 0.5261; 0.4995 0.4972 0.5261; 0.8329 0.9974 0.5261; 0.1662 0.9973 0.5260; 0.4995 0.9973 0.5260; 0.8329 0.7472 0.4630; 0.8328 0.2472 0.4630; 0.1662 0.7472 0.4630; 0.4995 0.7473 0.4630; 0.1663 0.2472 0.4630; 0.4994 0.2473 0.4629; 0.6662 0.4976 0.4320; 0.9995 0.4977 0.4320; 0.3328 0.4976 0.4320; 0.6662 0.9977 0.4320; 0.9995 0.9977 0.4320; 0.3328 0.9976 0.4319; 0.6661 0.7465 0.3684; 0.9995 0.7466 0.3684; 0.9995 0.2466 0.3684; 0.6661 0.2465 0.3684; 0.3328 0.7465 0.3684; 0.3328 0.2466 0.3684; 0.8328 0.4989 0.3389; 0.1661 0.4989 0.3389; 0.4994 0.4989 0.3389; 0.8328 0.9989 0.3389; 0.1661 0.9989 0.3389; 0.4995 0.9989 0.3389; 0.8328 0.7450 0.2718; 0.1662 0.7450 0.2718; 0.8328 0.2450 0.2718; 0.4995 0.7450 0.2718; 0.1662 0.2450 0.2718; 0.4995 0.2450 0.2718; 0.3328 0.5105 0.2521; 0.6662 0.5105 0.2521; 0.3328 0.0105 0.2520; 0.6662 0.0105 0.2520; 0.9995 0.5105 0.2520; 0.9995 0.0105 0.2520"}}, "run_times": ["a crystal's r²SCAN+rVV10 relaxation in VASP, with steps from PET-MAD, 2 runs (2 to 4 atoms): 162 to 304 s each on 8 vCPUs (AMD EPYC).", "a search of the faces with the learned potential PET-MAD, 4 runs (24 to 144 atoms): 116 to 575 s each on 16 vCPUs (AMD EPYC, Intel Xeon).", "a film's r²SCAN+rVV10 relaxation in VASP, with steps from PET-MAD (24 atoms): 207 s on 16 vCPUs (AMD EPYC).", "a film's r²SCAN+rVV10 relaxation in VASP, with steps from PET-MAD, 5 runs (144 atoms): 986 to 1,566 s each on 32 vCPUs (AMD EPYC, Intel Xeon).", "a search of the dopants' sites with the learned potential PET-MAD, 6 runs (144 atoms): 177 to 302 s each on 32 vCPUs (AMD EPYC, Intel Xeon).", "a search of the dopants' sites with the learned potential PET-MAD, 3 runs (144 atoms): 49 to 91 s each on 8 vCPUs (AMD EPYC).", "a film's single points in VASP, in r²SCAN+rVV10, r²SCAN, PBEsol and the LDA, with Bader's charges by critic2, 4 runs (144 atoms): 2,009 to 2,782 s each on 32 vCPUs (AMD EPYC, Intel Xeon).", "a film's one-shot HSE06 single point in VASP, after one in r²SCAN+rVV10, 4 runs (144 atoms): 2,667 to 3,398 s each on 32 vCPUs (AMD EPYC, Intel Xeon).", "a crystal's single points in VASP, in r²SCAN+rVV10, r²SCAN, PBEsol and the LDA, with Bader's charges by critic2 (24 atoms): 272 s on 16 vCPUs (AMD EPYC).", "a crystal's one-shot HSE06 single point in VASP, after one in r²SCAN+rVV10 (24 atoms): 249 s on 16 vCPUs (Intel Xeon).", "a crystal's single points in VASP, in r²SCAN+rVV10, r²SCAN, PBEsol and the LDA, with Bader's charges by critic2, 2 runs (2 to 4 atoms): 181 to 229 s each on 8 vCPUs (AMD EPYC).", "a crystal's one-shot HSE06 single point in VASP, after one in r²SCAN+rVV10, 2 runs (2 to 4 atoms): 73 to 132 s each on 8 vCPUs (AMD EPYC)."]}